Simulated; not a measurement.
{"formula": "FeCo3Al2", "space_group": "P4/mmm", "property": "orbital make-up of the electronic states", "method": {"name": "r²SCAN, with Löwdin's projections of the states", "program": "our DFT code", "known_error": "In our tests on 61 crystals, our DFT code and VASP agreed within 0.05 eV on a centre and 1 point on a share nine times in ten, but another choice of orbitals often changes a share by 10 to 60% of itself, and typically moves a centre by 0.1 eV, or by 0.3 for an early metal's d and 0.7 for a metal's p."}, "notes": ["Our DFT code projects the states on free atoms' orbitals, made orthogonal by Löwdin's method, and our own script averages over energy, so counts and shares are approximate.", "A shell's centre is the mean energy of the middle 80% of its filled states, over all its element's atoms, and its marks are the means around their 10% and 90% points. Its count includes its share of the bonds, so a formally empty shell has one too.", "Energies are from the Fermi level, and states are counted down to −12 eV, or −17 for Al 3p. A shell may have gaps between its marks, so its centre is a mean and needn't be a level. Weight in a distant band can pull a mark far out, and the centre too.", "Densities of states are of both spins, and are converged to about 5%, except beside narrow peaks and in dips. Those at the Fermi level are averaged over about 0.1 eV, so beside a steep edge they take in its tail.", "The rest of the states lies in shells that aren't named, such as most elements' outer s, or in no orbital, as between the atoms. Most metals' empty p shells aren't projected on, so their neighbours' counts and shares take in part of that weight.", "The remaining notes are on the crystal's structure and ground state.", "r²SCAN puts the magnetic metals Cr, Fe and Co too low in energy beside many of their compounds, so one that has been made can seem unstable, most of all where that element is among its competing phases.", "r²SCAN can give a metal moments that are too large, or that the real one lacks, and can choose the wrong order."], "values": {"filled_shells": {"Fe 3d": {"electrons_per_atom": 6.6, "centre_eV": -3.35, "lower_mark_eV": -5.2, "upper_mark_eV": -1.5}, "Co 3d": {"electrons_per_atom": 8.0, "centre_eV": -2.15, "lower_mark_eV": -4.2, "upper_mark_eV": -0.9}, "Al 3p": {"electrons_per_atom": 2.4, "centre_eV": -4.27, "lower_mark_eV": -8.0, "upper_mark_eV": -1.4}}, "states_at_the_fermi_level_per_eV_per_atom": 0.22, "mean_states_per_eV_per_atom_in_ranges_from_the_fermi_level": {"−1.5 to 0 eV": 1.06, "−0.3 to 0 eV": 0.25, "0 to 0.3 eV": 0.24, "0 to 1.5 eV": 0.58}, "shares_at_the_fermi_level_percent": {"Co 3d": 53, "Al 3p": 16, "Fe 3d": 6, "the rest": 25}, "states_at_the_fermi_level_per_eV_per_atom_of_its_element": {"Fe 3d": 0.084, "Co 3d": 0.23, "Al 3p": 0.1}}, "structure": {"cell": {"a": 2.835, "c": 8.521}, "sites": [["Fe", "1a", 0, 0, 0], ["Co", "1d", 0.5, 0.5, 0.5], ["Co", "2h", 0.5, 0.5, 0.1611], ["Al", "2g", 0, 0, 0.3321]], "relaxed_in": "r²SCAN", "starting_structure": "a calculated one from the Alexandria database"}, "ground_state": {"method": "r²SCAN", "program": "our DFT code", "energy_above_hull_meV_per_atom": 22, "magnetic_order": "ferromagnetic"}, "notes_on_the_results": {"notes": ["Within 1.5 eV of the Fermi level the density of states, per eV and atom and averaged over about 0.1 eV, is highest (2.32) at −1.30 eV. It stays above half of that from −2.68 to −0.93 eV. Within 1.5 eV of the Fermi level it is lowest (0.22) at +0.05 eV."]}, "run_times": {"this_property": ["Our DFT code, r²SCAN single point with density of states (6 atoms, 576 k-points, 4,232-point k-mesh for the density of states, spin-polarised): 20 s on 16 vCPUs (AMD EPYC)."]}}